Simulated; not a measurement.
{"formula": "La3Co4Zn2", "space_group": "C2/m", "property": "altermagnetism and spin splitting", "method": {"name": "r²SCAN", "program": "dft", "known_error": "Its classing of a given order agreed with a second analysis for all 137 antiferromagnets in our tests, so it is as sure as the calculated order and structure."}, "notes": ["These values belong to the calculated collinear order, which may well not be the real one, and another order would have others.", "The remaining notes are on the crystal's structure and ground state.", "r²SCAN puts the magnetic metals Cr, Fe and Co too low in energy beside many of their compounds, so one that has been made can seem unstable, most of all where that element is among its competing phases.", "r²SCAN can give a metal moments that are too large, or that the real one lacks, and can choose the wrong order."], "values": {"is_altermagnet": false, "largest_spin_moment_within_a_sphere_μB": 1.59}, "structure": {"cell": {"a": 10.511, "b": 4.326, "c": 8.066, "beta": 102.53}, "sites": [["La", "2a", 0, 0, 0], ["La", "4i", 0.372, 0, 0.6185], ["Co", "4i", 0.0751, 0, 0.6335], ["Co", "4i", 0.234, 0, 0.9135], ["Zn", "4i", 0.3299, 0, 0.2193]], "relaxed_in": "r²SCAN", "starting_structure": "a calculated one from the Alexandria database"}, "ground_state": {"method": "r²SCAN", "program": "dft", "energy_above_hull_meV_per_atom": 98, "magnetic_order": "antiferromagnetic"}, "notes_on_the_results": {"notes": ["In the calculated order, spins are parallel out to 5.00 Å, and opposed in all of the Co1–Co2 pairs at 5.11 Å and in all of the Co1–Co1 pairs at 5.12 Å. An element's sites are numbered as they come in the structure. The real crystal's pattern can be another.", "It isn't an altermagnet, since a translation takes one spin's atoms to the other's, which makes the two spins' bands the same at every k-point. None of the orders that were searched is one."]}}